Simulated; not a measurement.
{"formula": "Ta2RhPt6", "space_group": "C2/m", "property": "orbital make-up of the electronic states", "method": {"name": "r²SCAN, with Löwdin's projections of the states", "program": "our DFT code", "known_error": "In our tests on 61 crystals, our DFT code and VASP agreed within 0.05 eV on a centre and 1 point on a share nine times in ten, but another choice of orbitals often changes a share by 10 to 60% of itself, and typically moves a centre by 0.1 eV, or by 0.3 for an early metal's d and 0.7 for a metal's p."}, "notes": ["Our DFT code projects the states on free atoms' orbitals, made orthogonal by Löwdin's method, and our own script averages over energy, so counts and shares are approximate.", "A shell's centre is the mean energy of the middle 80% of its filled states, over all its element's atoms, and its marks are the means around their 10% and 90% points. Its count includes its share of the bonds, so a formally empty shell has one too.", "Energies are from the Fermi level, and states are counted down to −12 eV, or −17 for Ta 5d. A shell may have gaps between its marks, so its centre is a mean and needn't be a level. Weight in a distant band can pull a mark far out, and the centre too.", "Densities of states are of both spins, and are converged to about 5%, except beside narrow peaks and in dips. Those at the Fermi level are averaged over about 0.1 eV, so beside a steep edge they take in its tail.", "The rest of the states lies in shells that aren't named, such as most elements' outer s, or in no orbital, as between the atoms. Most metals' empty p shells aren't projected on, so their neighbours' counts and shares take in part of that weight.", "These states are calculated without spin–orbit coupling, which would split Pt 5d and Ta 5d."], "structure": {"cell": {"a": 11.986, "b": 3.886, "c": 6.295, "beta": 108.31}, "sites": [["Ta", "4i", 0.4411, 0, 0.6801], ["Rh", "2a", 0, 0, 0], ["Pt", "4i", 0.1019, 0, 0.6662], ["Pt", "4i", 0.2182, 0, 0.3384], ["Pt", "4i", 0.3356, 0, 0.9958]], "relaxed_in": "r²SCAN", "starting_structure": "a calculated one from the Alexandria database"}, "values": {"filled_shells": {"Ta 5d": {"electrons_per_atom": 3.8, "centre_eV": -3.75, "lower_mark_eV": -6.5, "upper_mark_eV": -0.8}, "Rh 4d": {"electrons_per_atom": 8.3, "centre_eV": -3.1, "lower_mark_eV": -5.9, "upper_mark_eV": -0.9}, "Pt 5d": {"electrons_per_atom": 8.9, "centre_eV": -3.83, "lower_mark_eV": -6.2, "upper_mark_eV": -1.3}}, "states_at_the_fermi_level_per_eV_per_atom": 0.47, "mean_states_per_eV_per_atom_in_ranges_from_the_fermi_level": {"−1.5 to 0 eV": 0.76, "−0.3 to 0 eV": 0.56, "0 to 0.3 eV": 0.41, "0 to 1.5 eV": 0.59}, "shares_at_the_fermi_level_percent": {"Pt 5d": 55, "Ta 5d": 17, "Rh 4d": 15, "the rest": 14}, "states_at_the_fermi_level_per_eV_per_atom_of_its_element": {"Ta 5d": 0.35, "Rh 4d": 0.62, "Pt 5d": 0.39}}, "ground_state": {"method": "r²SCAN", "program": "our DFT code", "energy_above_hull_meV_per_atom": 35, "magnetic_order": "none"}, "notes_on_the_results": {"notes": ["Within 1.5 eV of the Fermi level the density of states, per eV and atom and averaged over about 0.1 eV, is highest (0.98) at the lower end of that range. Within 1.5 eV of the Fermi level it is lowest (0.40) at +0.15 eV."]}, "run_times": {"this_property": ["Our DFT code, r²SCAN single point with density of states (9 atoms, 600 k-points, 3,564-point k-mesh for the density of states): 61 s on 16 vCPUs (AMD EPYC)."]}}